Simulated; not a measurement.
{"step": "AlBr2I* → AlBrI* + Br*", "face": "Al₃Ta(110)", "about": "Part of a network of reactions for the thermal atomic layer deposition of Al3Ta on itself. The slab was cut from the crystal at rev-vdW-DF2's lattice (a = 3.846, c = 8.550 Å), and is 8.1 Å thick, with its lowest 57% of atoms held and Al outermost. In rev-vdW-DF2 it had the lowest surface energy of 23 endings of 9 low-index faces that aren't polar, each in its smallest cell, at chemical potentials midway between those of the film's equilibria with its two neighbouring solids. In rev-vdW-DF2's tests of this slab with Cl, CO and an adatom, a finer k-mesh than the energies' moved an energy of adsorption by up to 0.01 eV (0.7%), a wider cell (where the site was the same) by 0.01 eV (0.6%), and more held layers by 0.04 eV (2.3%), where the percentages are of those energies' mean size.", "method": "Plane-wave PAW DFT in our DFT code. rev-vdW-DF2 made the structures and vibrations, from starts that learned potentials proposed, and r²SCAN+rVV10, optB88-vdW and RPBE are single points on those structures. optB88-vdW is close kin to rev-vdW-DF2, so their agreement shows little, and RPBE has no dispersion, so it binds large fragments too weakly. A star marks what is adsorbed. Each fragment is alone in its cell on a clean face, where a film that grows is crowded and rough. Energies are electronic, with no zero-point energy unless they say so. The slab is Al66Ta18, with its lowest 48 atoms held, in a cell of 1.40 nm² by 25 Å, with a dipole correction. Its k-mesh is 2×2 shifted for structures and 3×3 for energies, which are extrapolated from a Gaussian smearing of 0.2 eV. Each energy had a search for lower electronic states. rev-vdW-DF2's also tested for a magnet, and the other methods have spin only where it found one. Wavenumbers are with the slab held still, so by the reduced mass the stretch of a bond to one of its atoms is too low, by up to about half where that atom is much the lighter. Reactants and products are each at their lowest found, and apart, from runs that aren't among those timed here. Free molecules and solids were relaxed in rev-vdW-DF2 too, in cells and meshes of their own, and each method has one cutoff for them and the slab. Atoms count as bonded within 1.22 times the sum of their covalent radii plus 0.1 Å, and hollows of different stacking aren't told apart.", "search": "The learned potential PET-MAD began 18 scans and 40 guesses with the bonds half made, and refined the lowest, which it also tried at 24 other places. Another learned potential climbed from 32 copies of the lowest tops. DFT tried 2 of the lowest paths, and a lower one may exist. Moves between sites and conformers are taken to be faster than the step. One calculator jumped between all these structures, which is the likely cause of any warning on its trajectory's energy.", "known_errors": ["Against 15 barriers of small molecules on Ru, Rh, Ir and NiAl, derived from measurements (three are those of functionals that match molecular beams, one of them RPBE), the mean absolute error was 0.41 eV (46% of the mean size) in rev-vdW-DF2, 0.50 (55%) in r²SCAN+rVV10, 0.35 (39%) in optB88-vdW and 0.16 (18%) in RPBE. On average rev-vdW-DF2 put the 7 from the gas 0.56 eV (77%) too low, the 5 splittings on the surface 0.29 eV (31%) too low and the 3 recombinations 0.28 eV (22%) too high. In rev-vdW-DF2, 29 differences between them of over 0.2 eV (0.87 on average) were 58% off, and 86% had the right sign. So rev-vdW-DF2 missed our pass mark (0.2 eV and 25%, with differences under 50% off and 85% right in sign). RPBE met it. Trends between faces are barely tested. No measured case had a halogen, a precursor or a large ligand, or was on Mo or a silicide.", "In all 26 whole reactions that were checked against tabulated enthalpies (of metal halides, carbonyls and RuO₄), all four methods put the way from the gaseous precursor to the film too far uphill, by a mean 1.6 to 1.9 eV a molecule (47% to 57% of the mean size). Their spread doesn't show this error, and how it's shared among the steps is unknown.", "A random 162 steps were searched again on PET-MAD alone, about three times as hard and from another seed. In rev-vdW-DF2 its top was over 0.1 eV lower (about 14% of a typical barrier) in 24, and that much higher in 11. Only 10 of the lower ones were converged saddles that lead to the products, and those were at most 0.5 eV lower.", "As a test of the program alone, VASP made r²SCAN+rVV10 single points on the same structures for 1099 steps of smaller fragments without spin. Its barriers differed from our DFT code's by a mean 0.004 eV (0.6% of their mean size), and by at most 0.03."], "outcome": "The top is a saddle that was converged on DFT's forces, with a negative curvature along its mode. DFT relaxations from its two sides gave the structures before and after it. Those could stop at 0.05 eV/Å, so either may be a shelf and no true minimum.", "top_above_the_reactants_eV": {"rev-vdW-DF2": 0.4, "r²SCAN+rVV10": 0.45, "optB88-vdW": 0.36, "RPBE": 0.29, "range": "0.16 eV, 43% of their mean size (0.09 eV without RPBE)"}, "top_above_the_free_molecule_eV": {"rev-vdW-DF2": -2.13, "r²SCAN+rVV10": -2.18, "optB88-vdW": -2.12, "RPBE": -1.24, "range": "0.94 eV, 49% of their mean size (0.06 eV without RPBE)", "signs": "agree"}, "reaction_energy_eV": {"rev-vdW-DF2": 0.34, "r²SCAN+rVV10": 0.39, "optB88-vdW": 0.33, "RPBE": 0.22, "range": "0.17 eV, 53% of their mean size (0.06 eV without RPBE)", "signs": "agree"}, "rates": {"about": "By transition-state theory, at kT/h over the highest in free energy of the top and the two sides, with no tunnelling, diffusion or count of equivalent paths. Where two fragments meet, a constant is per site, and is to be multiplied by both coverages. The adsorbate's atoms vibrate harmonically on a rigid slab, with imaginary modes and those under 50 cm⁻¹ raised to that, which understates the entropy of what is loosely bound.", "°C": [200, 300, 400], "forward": {"rev-vdW-DF2_zero_point_change_to_the_top_eV": -0.01, "rev-vdW-DF2_prefactor_over_the_top_at_300_°C_per_s": "3.4e+12", "log10_rate_constant_per_s": {"rev-vdW-DF2": [8.3, 9.1, 9.6], "r²SCAN+rVV10": [7.8, 8.6, 9.2], "optB88-vdW": [8.8, 9.4, 9.9], "RPBE": [9.5, 10.1, 10.4], "range": [1.7, 1.5, 1.2], "range_without_RPBE": [1.0, 0.8, 0.7]}}, "backward": {"rev-vdW-DF2_zero_point_change_to_the_top_eV": 0.0, "rev-vdW-DF2_prefactor_over_the_top_at_300_°C_per_s": "1.1e+12", "log10_rate_constant_per_s": {"rev-vdW-DF2": [11.5, 11.6, 11.6], "r²SCAN+rVV10": [11.4, 11.5, 11.6], "optB88-vdW": [11.8, 11.8, 11.8], "RPBE": [11.3, 11.5, 11.6], "range": [0.5, 0.3, 0.2], "range_without_RPBE": [0.4, 0.3, 0.2]}}, "from_the_gas": {"about": "Of an ideal gas that is trapped at every collision, and then either leaves or takes this step, on 15 sites a nm².", "collisions_per_site_and_s_at_10_Pa": [4600.0, 4100.0, 3800.0], "log10_chance_per_collision": {"rev-vdW-DF2": [0.0, 0.0, 0.0], "r²SCAN+rVV10": [0.0, 0.0, 0.0], "optB88-vdW": [0.0, 0.0, 0.0], "RPBE": [0.0, 0.0, 0.0], "range": [0.0, 0.0, 0.0], "range_without_RPBE": [0.0, 0.0, 0.0]}}}, "in_rev-vdW-DF2": {"apart": {"AlBr2I*": "Al to 4 Al and 1 Ta; Br to 1 Al (×2); I to 2 Al", "AlBrI*": "Al to 4 Al and 1 Ta; Br to 1 Al; I to 1 Al", "Br*": "Br to 2 Al"}, "along_the_path": {"before": {"eV_against_the_top_on_the_structures_mesh": -0.38, "parting_Al1–Br3_Å": 2.51, "bonded": "Al to 4 Al and 1 Ta; Br to 1 Al (×2); I to 1 Al"}, "top": {"eV_against_the_top_on_the_structures_mesh": 0.0, "parting_Al1–Br3_Å": 4.87, "bonded": "Al to 4 Al and 1 Ta; Br to 1 Al (×2); I to 1 Al"}, "after": {"eV_against_the_top_on_the_structures_mesh": -0.12, "parting_Al1–Br3_Å": 6.0, "bonded": "Al to 4 Al and 1 Ta; Br to 1 Al; Br to 2 Al; I to 1 Al"}}, "at_the_top": {"bonds_to_the_slab_Å": {"Al1–Ta(s)": [2.61], "Al1–Al(s)": [2.91, 2.95, 2.96, 2.97], "Br2–Al(s)": [2.77], "Br3–Al(s)": [2.37], "I4–Al(s)": [2.98]}, "own_bonds_Å": {"Al1–Br2": 2.39, "Al1–I4": 2.61}, "bader_charge_e": -1.17, "bader_charges_e": {"Al1": 1.09, "Br2": -0.79, "Br3": -0.78, "I4": -0.69}, "work_function_eV": {"clean": 4.01, "with_it": 4.53}, "d_band_centre_of_the_bonded_atoms_when_clean_eV": 0.47, "largest_move_of_a_slab_atom_Å": 0.22, "wavenumbers_cm-1": "13i 20 32 37 38 72 80 119 128 167 323 354", "structure_Å": "Al1 0.00 0.00 1.38; Br2 1.23 1.54 2.74; Br3 4.18 -2.19 2.58; I4 -1.31 -1.61 2.97; Ta(s) -0.04 -0.01 -1.23; Al(s) -1.45 2.17 -0.03; Al(s) 1.33 -2.21 -0.06; Al(s) 1.37 2.19 0.05; Al(s) -1.46 -2.21 0.05; Al(s) 4.03 -2.14 0.22"}}, "notes": ["No barrier was sought between the gas and its adsorbed state."], "run_times": ["a search for a fragment's poses with the learned potential PET-MAD (88 atoms): 391 s on 16 vCPUs (AMD EPYC).", "a search for a step's saddles with the learned potential PET-MAD (88 atoms): 620 s on 16 vCPUs (Intel Xeon).", "rev-vdW-DF2 search for a saddle and its ends in our DFT code, with the learned potential PET-MAD choosing the steps, 2 runs (88 atoms): 379 to 506 s each on 16 vCPUs (AMD EPYC).", "rev-vdW-DF2 relaxation of a slab in our DFT code (84 atoms): 35 s on 16 vCPUs (AMD EPYC).", "rev-vdW-DF2 single point on a slab in our DFT code, with a search for lower electronic states, 3 runs (84 to 88 atoms): 18 to 269 s each on 16 vCPUs (AMD EPYC).", "r²SCAN+rVV10 single point on a slab in our DFT code, with a search for lower electronic states, 2 runs (84 to 88 atoms): 126 to 358 s each on 16 vCPUs (AMD EPYC, Intel Xeon).", "optB88-vdW single point on a slab in our DFT code, with a search for lower electronic states, 2 runs (84 to 88 atoms): 29 to 69 s each on 16 vCPUs (AMD EPYC).", "RPBE single point on a slab in our DFT code, with a search for lower electronic states, 2 runs (84 to 88 atoms): 28 to 40 s each on 16 vCPUs (AMD EPYC).", "searches for saddles and their ends with a learned potential, and not DFT (88 atoms): 12 s on one shared H100.", "rev-vdW-DF2 force constants of an adsorbate by finite differences in our DFT code (88 atoms): 262 s on 16 vCPUs (AMD EPYC)."]}